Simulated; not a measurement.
{"formula": "Sr4NiSn8", "space_group": "Pmm2", "property": "plasma frequency and Fermi velocity", "method": {"name": "r²SCAN", "program": "The DFT code and BoltzTraP2 26.3.1", "known_error": "In our tests on 28 metals, its plasma frequencies missed the measured ones by 13% in the median and were mostly too high, most of all in the magnets Fe and FeSn, at 1.7 and 2.6 times the measured."}, "notes": ["BoltzTraP2 interpolated the bands from 1755 irreducible k-points. The sums over the Fermi surface are at 300 K, without spin–orbit coupling. The plasma frequency is Drude's, unscreened. All electrons are taken to have one mean free path λ, which isn't calculated. Correlations that make electrons heavier are left out."], "structure": {"cell": {"a": 4.728, "b": 4.715, "c": 17.238}, "sites": [["Sr", "1a", 0, 0, 0], ["Sr", "1b", 0, 0.5, 0.4883], ["Sr", "1c", 0.5, 0, 0.175], ["Sr", "1d", 0.5, 0.5, 0.7034], ["Ni", "1a", 0, 0, 0.7998], ["Sn", "1a", 0, 0, 0.3289], ["Sn", "1a", 0, 0, 0.6505], ["Sn", "1b", 0, 0.5, 0.2034], ["Sn", "1b", 0, 0.5, 0.8597], ["Sn", "1c", 0.5, 0, 0.5476], ["Sn", "1c", 0.5, 0, 0.8552], ["Sn", "1d", 0.5, 0.5, 0.3255], ["Sn", "1d", 0.5, 0.5, 0.9833]], "relaxed_in": "r²SCAN", "starting_structure": "a calculated one from the Alexandria database"}, "values": {"plasma_frequency_eV": 3.35, "rms_fermi_velocity_1e5_m_per_s": 4.9, "resistivity_times_mean_free_path_1e-16_ohm_m2": 23.3, "lowest_plasma_frequency_eV": 1.21, "highest_plasma_frequency_eV": 4.26, "resistivity_times_mean_free_path_along_best_axis_1e-16_ohm_m2": 14.7, "resistivity_times_mean_free_path_along_worst_axis_1e-16_ohm_m2": 142}, "ground_state": {"method": "r²SCAN", "program": "dft", "energy_above_hull_meV_per_atom": 132, "magnetic_order": "none"}, "notes_on_the_results": {"notes": ["The plasma frequency is 4.26 eV along b, 3.76 along a and 1.21 along c, with a root mean square of 3.35. On their own k-mesh, these sums have 0.53 states per eV and atom at the Fermi level.", "The resistivity times λ is 14.7 × 10⁻¹⁶ Ω m² along b, 18.6 along a and 142 along c, with a harmonic mean of 23.3."]}, "run_times": {"this_property": ["r²SCAN single point with band energies, 9 runs (13 atoms, 140 k-points): from 12 s (bands at 48 k-points) to 3.5 min (bands at 1,755 k-points) on 16 vCPUs, summing to 12 min.", "BoltzTraP2, band interpolation and Boltzmann transport, 5 runs (13 atoms, 7 bands): from 2 s (48 irreducible k-points) to 19 s (1,755 irreducible k-points) on 4 vCPUs (AMD EPYC), summing to 34 s.", "Together these used 3.2 vCPU-hours."]}}